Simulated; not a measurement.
{"formula": "K3TcH8", "space_group": "I-42m", "property": "spin–orbit splittings at the band edges", "method": {"name": "r²SCAN with spin–orbit coupling", "program": "dft", "known_error": "In our tests on 11 semiconductors with no atom heavier than tellurium, r²SCAN's split-off energies were typically 5% under the measured ones (in Carrier and Wei, arXiv:cond-mat/0403409), while its gaps are usually too narrow, and its spin splittings have had only one test against measurement (Sakano et al., arXiv:1205.3005)."}, "notes": ["The bands, and so the gap, were made self-consistent with spin–orbit coupling, with no atom moved.", "Coordinates of k are in the reciprocal axes of the conventional cell.", "The remaining notes are on the crystal's structure and ground state.", "The gap in r²SCAN is typically 20 to 30% too narrow, by our tests."], "structure": {"cell": {"a": 6.256, "c": 8.01}, "sites": [["K", "2a", 0, 0, 0], ["K", "4d", 0, 0.5, 0.25], ["Tc", "2b", 0, 0, 0.5], ["H", "8i", 0.1077, 0.1077, 0.3275], ["H", "8i", 0.1898, 0.1898, 0.5516]], "relaxed_in": "r²SCAN", "starting_structure": "a calculated one from the Alexandria database"}, "values": {"r²SCAN_gap_without_the_coupling_eV": 2.63, "r²SCAN_gap_with_the_coupling_eV": 2.62, "valence_top_at": "zone-boundary point k = (0.5, 0.5, 0.5)", "conduction_bottom_at": "near k = (0.02, 0.02, 1)", "valence_spin_splitting_meV": 0, "conduction_spin_splitting_meV": 8, "conduction_spin_splitting_coefficient_α_eV_Å": 0.13}, "ground_state": {"method": "r²SCAN", "program": "dft", "energy_above_hull_meV_per_atom": 0, "magnetic_order": "none"}, "notes_on_the_results": {"notes": ["Without the coupling, neither edge is a threefold level that lies clear of the other bands, so no split-off energy is given.", "Spins at the valence edge: the band's two branches lie within 1 meV of each other. The edge is a valley away from the k-points at which time reversal makes them meet, so it has no linear coefficient.", "Spins at the conduction edge: the band's two branches lie 7.6 meV apart. The edge lies 0.030 Å⁻¹ from the zone-boundary point k = (0, 0, 1), where time reversal makes them meet, and 2.0 meV lower than the band there. Near that point they part by 2αk, with a linear coefficient α of 0.13 eV Å across [0 0 1] and next to nothing along it. The spins turn the opposite way to k as k goes round the point, in Dresselhaus's pattern. Their component along any one axis makes up at most 50% of their squared length, with each direction of k weighted by its splitting squared. Rashba's pattern makes up 0% of the spins' squared length, with the same weights."]}, "run_times": {"this_property": ["r²SCAN+SOC single point with band energies (12 atoms, 75 k-points, with a search for the band edges over many further k-points): 15 s on 16 vCPUs (Intel Xeon)."]}}